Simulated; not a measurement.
{"formula": "Bi4I", "space_group": "C2/m", "property": "electric field gradients and quadrupole couplings", "method": {"name": "r²SCAN+rVV10", "program": "dft", "known_error": "In our tests on 74 crystals, 83 quadrupole couplings of various elements lay typically 10% from the measured ones, and within 25% four times in five, though small ones can be far off."}, "notes": ["The gradients are for atoms at rest. Vzz is the tensor's principal value of largest size. A coupling is the size of eQVzz/h, for the isotope's tabulated quadrupole moment Q (Stone, IAEA, INDC(NDS)-0833, 2021, and for Bi arXiv:2503.19488). A site's number counts its element's sites in the structure's order. The gradients are calculated with harder PAW data than usual, which can change the gradients at elements other than Bi by about a tenth.", "Spin–orbit coupling is left out, which can move the gradients at and beside Bi and I. In our tests it moved some heavy elements' by next to nothing, and Bi's in Bi₂Se₃ by over half."], "caution": "Some of these results are doubtful; see the notes after them.", "structure": {"cell": {"a": 26.132, "b": 4.4, "c": 13.337, "beta": 103.74}, "sites": [["Bi", "4i", 0.0145, 0, 0.1182], ["Bi", "4i", 0.08, 0, 0.3832], ["Bi", "4i", 0.1133, 0, 0.6178], ["Bi", "4i", 0.2108, 0, 0.1285], ["Bi", "4i", 0.3416, 0, 0.6303], ["Bi", "4i", 0.3697, 0, 0.8637], ["Bi", "4i", 0.4368, 0, 0.1324], ["Bi", "4i", 0.465, 0, 0.3686], ["I", "4i", 0.1804, 0, 0.8903], ["I", "4i", 0.2688, 0, 0.3629]], "relaxed_in": "r²SCAN+rVV10", "starting_structure": "a calculated one from the Materials Project"}, "values": {"sites": {"Bi1": {"Vzz_1e21_V_per_m2": 15.0, "asymmetry": 0.44, "Vzz_axis": "at 84° to its shortest bond (to Bi)", "isotope": "209Bi", "quadrupole_coupling_size_MHz": 153, "highest_NQR_line_MHz": 25.2}, "Bi2": {"Vzz_1e21_V_per_m2": 8.92, "asymmetry": 0.91, "Vzz_axis": "at 28° to its shortest bond (to Bi)", "isotope": "209Bi", "quadrupole_coupling_size_MHz": 91.0, "highest_NQR_line_MHz": 14.1}, "Bi3": {"Vzz_1e21_V_per_m2": 10.5, "asymmetry": 0.04, "Vzz_axis": "at 54° to its shortest bond (to Bi)", "isotope": "209Bi", "quadrupole_coupling_size_MHz": 107, "highest_NQR_line_MHz": 17.8}, "Bi4": {"Vzz_1e21_V_per_m2": 84.2, "asymmetry": 0.22, "Vzz_axis": "towards a neighbouring I", "isotope": "209Bi", "quadrupole_coupling_size_MHz": 859, "highest_NQR_line_MHz": 143}, "Bi5": {"Vzz_1e21_V_per_m2": 10.4, "asymmetry": 0.48, "Vzz_axis": "at 77° to its shortest bond (to Bi)", "isotope": "209Bi", "quadrupole_coupling_size_MHz": 106, "highest_NQR_line_MHz": 17.3}, "Bi6": {"Vzz_1e21_V_per_m2": 7.85, "asymmetry": 0.47, "Vzz_axis": "at 81° to its shortest bond (to Bi)", "isotope": "209Bi", "quadrupole_coupling_size_MHz": 80.1, "highest_NQR_line_MHz": 13.1}, "Bi7": {"Vzz_1e21_V_per_m2": 9.63, "asymmetry": 0.34, "Vzz_axis": "at 55° to its shortest bond (to Bi)", "isotope": "209Bi", "quadrupole_coupling_size_MHz": 98.2, "highest_NQR_line_MHz": 16.2}, "Bi8": {"Vzz_1e21_V_per_m2": 13.4, "asymmetry": 0.63, "Vzz_axis": "at 84° to its shortest bond (to Bi)", "isotope": "209Bi", "quadrupole_coupling_size_MHz": 136, "highest_NQR_line_MHz": 22.0}, "I1": {"Vzz_1e21_V_per_m2": 28.6, "asymmetry": 0.71, "isotope": "127I", "quadrupole_coupling_size_MHz": 475, "highest_NQR_line_MHz": 132}, "I2": {"Vzz_1e21_V_per_m2": 31.2, "asymmetry": 0.44, "isotope": "127I", "quadrupole_coupling_size_MHz": 519, "highest_NQR_line_MHz": 150}}}, "ground_state": {"method": "r²SCAN+rVV10", "program": "dft", "energy_above_hull_meV_per_atom": 16, "magnetic_order": "none"}, "notes_on_the_results": {"notes": ["At Bi2, a coarser mesh of k-points changes the gradient by 5%.", "At Bi5, a coarser mesh of k-points changes the gradient by 7%.", "At Bi7, a coarser mesh of k-points changes the gradient by 8%.", "By Löwdin's projections, Bi1's p orbital along the axis of Vzz holds 1.01 electrons, and the two across it 1.05 each on average; Bi4's p orbital along the axis of Vzz holds 0.72 electrons, and the two across it 1.00 each on average; Bi8's p orbital along the axis of Vzz holds 1.02 electrons, and the two across it 1.06 each on average. These counts move charge from anions to cations, so they compare only between sites with like neighbours, and to about 0.03 electron. In our tests such counts followed large changes of a gradient, but not always those of about 10%.", "At I1 and I2, a coarser mesh of k-points may change the gradient by up to a quarter, or by 0.04 × 10²¹ V/m² where it is small.", "Where the asymmetry is near 1, Vzz's sign and axis say little."]}, "run_times": {"this_property": ["r²SCAN+rVV10 single point with electric field gradients, 2 runs (20 atoms, 800 eV cutoff): 2.5 min (144 k-points) and 7.8 min (300 k-points) on 16 vCPUs (AMD EPYC).", "r²SCAN+rVV10 single point (20 atoms, 144 k-points): 74 s on 16 vCPUs (AMD EPYC).", "Together these used 3.1 vCPU-hours."]}}